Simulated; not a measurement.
{"formula": "Zn3BeSe4", "space_group": "P-43m", "property": "point defect", "of": {"defect": "interstitial Zn"}, "method": {"name": "r²SCAN supercell at one k-point, searched from several starting structures in PBEsol, corrected for its size, and set against HSE06's band edges", "program": "VASP 6.6.1, with our DFT code for the band edges and the permittivity, and pydefect 0.10.1 for the correction"}, "notes": ["The remaining notes are on the crystal's structure and ground state.", "The gap in r²SCAN is typically 20 to 30% too narrow, by our tests."], "caution": "Some of these results are doubtful; see the notes after them.", "values": {"host_band_gap_eV": 2.99, "stable_charges": [2, 0, -2], "transition_levels": [{"charges": "+2/0", "above_valence_band_eV": 2.11, "below_conduction_band_eV": 0.88}, {"charges": "0/-2", "above_valence_band_eV": 2.98, "below_conduction_band_eV": 0.01}], "formation_energy_with_fermi_level_at_valence_band_top_eV": {"+2": -0.87, "+1": 1.44, "0": 3.35, "-1": 6.57, "-2": 9.32}, "formation_energy_with_fermi_level_in_mid_gap_eV": 2.12, "growth_for_these_energies": {"favours_the_defect": "most", "chemical_potentials_from_elements_at_0_K_eV": {"Zn": 0.0}, "in_equilibrium_with": ["the phases into which the crystal would decompose, in its place", "elemental Zn"]}, "opposite_growth": {"chemical_potentials_from_elements_at_0_K_eV": {"Zn": -1.7}, "in_equilibrium_with": ["the phases into which the crystal would decompose, in its place", "elemental Se", "solid ZnSe from the Materials Project"], "adds_to_formation_energy_eV": 1.7}, "capture_of_a_carrier": {"charge_before": 0, "captures": "hole", "zero_phonon_line_eV": 1.91, "relaxation_energy_eV": 0.52, "mean_phonon_energy_meV": 29, "huang_rhys_factor": null, "classical_barrier_to_nonradiative_capture_eV": null, "emission_peak_if_radiative_eV": 1.39, "emission_width_at_300_K_eV": 0.41}}, "structure": {"cell": {"a": 5.54}, "sites": [["Zn", "3c", 0, 0.5, 0.5], ["Be", "1a", 0, 0, 0], ["Se", "4e", 0.2367, 0.2367, 0.2367]], "relaxed_in": "r²SCAN", "starting_structure": "a calculated one, made by putting other elements into a structure from the Materials Project or the Crystallography Open Database and relaxing it with the learned potential PET-OMat"}, "ground_state": {"method": "r²SCAN", "program": "our DFT code", "energy_above_hull_meV_per_atom": 17, "magnetic_order": "none"}, "notes_on_the_results": {"notes": ["Charges from +2 to −4 were calculated, in a supercell of 48 atoms whose images lie 9.6 Å apart. There, at one mean-value k-point, away from Γ, VASP relaxed 37 defect structures with PBEsol, and then, with r²SCAN, the best at each charge that the defect held. A relaxation stops, often at its first step in the second functional, once it is predicted to gain under 4 meV more in the first or 8 meV in the second, and that gain is counted. One that runs out of steps may have up to 50 meV left. The size correction (after Kumagai and Oba) uses a static permittivity of 9.0.", "Aligned by the mean electrostatic potential, HSE06's valence-band top lies 0.33 eV below r²SCAN's, and its conduction-band bottom 0.18 eV above r²SCAN's, whose gap is 2.48 eV with the supercell's settings. Unless it is said below, a deep level stays put while those edges move, so its depth changes by that edge's shift.", "The level (+2/0) takes more than one electron at once (negative U), and there the charge +1 lies 0.20 eV higher. The level (0/−2) takes more than one electron at once (negative U), and there the charge −1 lies 0.23 eV higher.", "At a charge of +2, it has 4 Se at 2.40 to 2.51 Å, and one Be atom has moved 2.8 Å away from it. At a charge of 0, it has 6 Zn at 2.72 to 2.79 Å and 4 Se at 2.75 Å. At a charge of −2, it has 4 Se at 2.44 to 2.50 Å, and one Be atom has moved 3.4 Å away from it.", "These energies put the crystal 17 meV per atom above its competing phases of other formulas, which is within the functional's error, so it is taken as level with them, which narrows the chemical potentials' range or fixes them.", "At a charge of 0 the defect can capture a hole from the valence-band top, which frees 1.91 eV. The atoms then move, by 3.4 amu^½ Å in mass-weighted distance, and give 0.52 eV to phonons, so the emission peaks at 1.39 eV. Of that relaxation, 0.09 eV is the correction for the cell's size, mostly for the ions' polarisation beyond it. The motion and its forces are only those within the cell. By the forces that set off that motion, the phonons' mean energy is 29 meV. That makes the band 0.29 eV wide at half its height in the cold, and 0.41 eV at 300 K. The classical barrier to capture and the Huang–Rhys factor are too sensitive to the small forces that were left on the initial structure to be given. Any error in HSE06's gap passes into these energies. This capture is at the level (+1/0), 1.91 eV above the valence-band top and 1.07 eV below the conduction-band bottom. That isn't among the levels above, since the state at a charge of +1 misses being stable by 0.20 eV where it comes nearest. In that state, with one unpaired electron and 38% of the atoms' spin on one Zn, it has 4 Se at 2.62 Å and 6 Zn at 2.82 to 2.86 Å. Stiff modes rule the phonons' mean energy, so a Huang–Rhys factor made from it would be a lower bound. In our tests in GaN, this method's emission peaks were 0.15 to 0.9 eV too low.", "That near the conduction-band bottom, and at so high a charge, (0/−2) may not lie in the gap at all, given the error of the correction for the cell's size. At charges of +2, 0, −2 and −4, ten of the structures began with this Zn exchanged with a nearby Be, or in a further void, between cations. Low-lying results were relaxed at neighbouring charges too. The promising ones were relaxed with r²SCAN too, and were to count only where they lay over 0.05 eV below the best other structure. In VASP's runs with r²SCAN, those led to a lower structure than the rest of the search did, by 0.27 eV at +2, 0.18 eV at −2, 0.19 eV at −3 and 1.03 eV at −4. At +2, −2, −3 and −4 this Zn has taken the place of one Be, and lies 0.16 to 0.45 Å from that site. So the defect is there really Zn on Be's site, with an interstitial Be 2.93 to 3.56 Å away. At +2 that Be has 4 Se at 2.31 Å. No barrier between the forms was calculated, so a higher one may persist, with other levels. Not every stable charge has that form, and a level between two forms holds only in equilibrium, since the atoms have to change places. At +1 two structures with this Zn as an ordinary interstitial are about equally low, so which of them the defect takes is uncertain. The distortions that might trap a carrier at +2 were sought only on the Zn and the atoms nearest it, which needn't include the displaced Be. Once this Zn has the site of one Be, and that atom lies about 4.3 Å away or more, the two are taken as separate defects, and aren't counted here. Those may together cost less.", "Where this defect's charge is +2, −2, −3 or −4, an atom has left its site, or a carrier lies some way off, so the defect has no clear centre. The size correction's point charge is then put at whichever of several places, among the defect's parts, makes the correction largest. One point charge describes so extended a defect only roughly, so those energies and their levels are less sure.", "With the Fermi level at the valence-band top, the formation energy is 13.36 eV at a charge of −3 and 16.66 eV at −4. By these runs those charges are never stable, and in a larger cell the defect may not keep them.", "With the Fermi level less than 0.43 eV above the valence-band top its energy is below zero, so it would form until it had pushed the Fermi level back.", "The level (0/−2) lies inside r²SCAN's own conduction band, and would leave the gap if it moved with that edge to HSE06's. Each charge's spin was chosen at a k-point that splits degenerate levels, and in PBEsol unless another came close there, so a higher one may be the true one. Only its likeliest places were calculated, so a lower one may have been missed. Only the nearest neighbours are listed, so longer bonds may be left out. HSE06 often makes so wide a gap too narrow, by a few tenths of an eV or, in the widest, by over 2 eV, so levels may lie further from one edge or both than is given, and one just inside the true gap may be missed. The edges' error also passes into the formation energies of charged states, and of those with a shallow or localised carrier.", "Any figure here that rests on the energy at a charge of −4 may be only rough. The size correction takes the defect for one point charge, which fits at least one of its states there poorly."], "on_the_method": {"known_error": "This sort of defect wasn't checked systematically, but donors' levels deeper than 0.1 eV were 0.4 eV from measured ones on average, and anion vacancies' 0.6 eV; formation energies were 0.5 eV off for Schottky and Frenkel pairs, nearly all in halides, and a like calculation of neutral oxygen vacancies was 0.8 eV off."}}, "run_times": {"this_property": ["Our DFT code, r²SCAN single point (8 atoms, 54 k-points): 6 s on 4 vCPUs (AMD EPYC).", "Our DFT code, HSE06 single point (8 atoms, 54 k-points): 13 s on 16 vCPUs (AMD EPYC).", "Our DFT code, r²SCAN single point with band energies (8 atoms, 108 k-points, bands at 4 k-points): 8 s on 4 vCPUs (AMD EPYC).", "Our DFT code, r²SCAN DFPT Γ-point phonons, permittivity and Born charges with their ground state (8 atoms, 5×5×5 k-mesh, further k-points of its own for the field's response): 22 s on 16 vCPUs (AMD EPYC).", "pydefect, finite-size charge corrections, 43 runs: 1 to 4 s each on 4 vCPUs, summing to 2.2 min.", "Its runs, timed or not, include those on the perfect crystal, and any on an element, but not those behind its hull of competing phases."]}}